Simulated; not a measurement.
{"formula": "CuMn3Cr8S16", "space_group": "R3m", "property": "magnetic moments under pressure", "method": {"name": "r²SCAN, from cells of slightly less and more volume with the shape and atoms relaxed, at 0 K", "program": "dft", "known_error": "In our tests of r²SCAN on three strongly magnetic metals, the net moment's fall with pressure was within 12% of the measured one in two of them, but three times too small in YFe₂, and in 29 crystals whose d ln m/d ln V was 1 or more, another meta-GGA found no magnetic order in half, and typically differed by a factor of two in the rest."}, "notes": ["r²SCAN can give V, Cr or Mn moments that are too large, or that the real metal lacks, and may then make it far too soft. In one test, on ten metals in which a third or more of the atoms were of those elements and had at least 1 μB, three bulk moduli were 24 to 43% below the measured ones, and the rest within 18%.", "The remaining notes are on the crystal's structure and ground state.", "Without a U, r²SCAN can turn an insulating sulfide or selenide with moments into a metal, as r²SCAN did GaV₄S₈ in our tests, though most such metals had no gap in HSE06 either.", "r²SCAN can give a metal moments that are too large, or that the real one lacks, and can choose the wrong order."], "caution": "The crystal's structure or ground state is in some doubt; see the notes after the results.", "values": {"log_moment_slope_with_log_volume": 0.34, "hydrostatic_bulk_modulus_GPa": 91.9}, "structure": {"cell": {"a": 7.116, "c": 34.762}, "sites": [["Cu", "3a", 0, 0, 0.0001], ["Mn", "3a", 0, 0, 0.1248], ["Mn", "3a", 0, 0, 0.4997], ["Mn", "3a", 0, 0, 0.6247], ["Cr", "3a", 0, 0, 0.3141], ["Cr", "3a", 0, 0, 0.8121], ["Cr", "9b", 0.1655, 0.8345, 0.3943], ["Cr", "9b", 0.1654, 0.8346, 0.8969], ["S", "3a", 0, 0, 0.1933], ["S", "3a", 0, 0, 0.4314], ["S", "3a", 0, 0, 0.6922], ["S", "3a", 0, 0, 0.9339], ["S", "9b", 0.1524, 0.8476, 0.7685], ["S", "9b", 0.1523, 0.8477, 0.2696], ["S", "9b", 0.1768, 0.8232, 0.0219], ["S", "9b", 0.1811, 0.8189, 0.5229]], "relaxed_in": "r²SCAN", "starting_structure": "a calculated one from the Materials Project"}, "ground_state": {"method": "r²SCAN", "program": "dft", "energy_above_hull_meV_per_atom": 5, "magnetic_order": "ferromagnetic", "kind_of_order_is_decided_in_this_method": false}, "notes_on_the_results": {"notes": ["With 2% less and more volume (steps of 0.02 in ln V), and the shape and atoms relaxed, in the same magnetic order, the pressure changes by +1.92 and −1.76 GPa, which is a bulk modulus of 91.9 GPa. Each 1% of volume changes a by 0.33% and c by 0.34%.", "The integral of the spin density's size, which is 1.49 μB per atom, changes by −0.68% when squeezed and by +0.69% when stretched, so d ln m/d ln V is 0.34. The net moment doesn't change.", "The remaining notes are on the crystal's structure and ground state.", "The magnetic order is undecided, since the lowest states are too close to rank with confidence.", "The Mn ions lie on a symmetry axis and, by a rough count from the net moment, may have their d level partly filled, and no run started from a Jahn–Teller distortion that alternates from ion to ion. So r²SCAN could have missed a gap that needs such a distortion, or an order of the orbitals or charges.", "The ground state's Fermi level lies about 0.2 eV below a gap of about 1.0 eV, with 1 hole between them for every 28 atoms."]}, "run_times": {"this_property": ["r²SCAN relaxation in a fixed cell, 5 runs (28 atoms, 196 k-points, spin-polarised): from 81 s to 2.8 min (both of those: 4 steps) on 16 vCPUs (AMD EPYC), summing to 9.2 min."]}}